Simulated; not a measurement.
{"formula": "HfTiIn2", "space_group": "P4/mmm", "property": "Bader charges", "method": {"name": "r²SCAN, with Bader's analysis of the density", "program": "our DFT code", "known_error": "In our tests on over 100 crystals, our DFT code's and VASP's mean charges of an element differed by 0.01 e in the median, and by about 0.3 e at most, in perchlorates, where our DFT code's match a calculation with all the electrons."}, "notes": ["A Bader charge is not an oxidation state: in a salt it's usually smaller, and in an alloy it also counts how the atoms share the space.", "Our own script averages the atoms' charges, and gives any maximum of the density on a bond between two like atoms of a non-metal or metalloid to those atoms.", "Electrons between the atoms, as in an electride, count as an atom's unless the density has a maximum there.", "The values leave out spin–orbit coupling."], "caution": "The crystal's structure or ground state is in some doubt; see the notes after the results.", "structure": {"cell": {"a": 4.306, "c": 4.377}, "sites": [["Hf", "1a", 0, 0, 0], ["Ti", "1c", 0.5, 0.5, 0], ["In", "2e", 0, 0.5, 0.5]], "relaxed_in": "r²SCAN", "starting_structure": "a calculated one from the Alexandria database"}, "values": {"mean_charges_e": {"Hf": 0.82, "Ti": 0.85, "In": -0.83}, "mean_basin_volumes_Å3": {"Hf": 18.5, "Ti": 14.1, "In": 24.3}}, "ground_state": {"method": "r²SCAN", "program": "our DFT code", "energy_above_hull_meV_per_atom": 0, "magnetic_order": "antiferromagnetic"}, "notes_on_the_results": {"notes": ["The remaining notes are on the crystal's structure and ground state.", "Only some starts reach its moments, and DFT often gives such a metal moments that the real one lacks, so this one's may not be real.", "In its magnetic order, a distortion strains the crystal by up to 0.2%, which is averaged out in the structure that is given."]}, "run_times": {"this_property": ["Our DFT code, r²SCAN single point with Bader charges (8 atoms, 512 k-points, spin-polarised): 49 s on 16 vCPUs (AMD EPYC)."]}}